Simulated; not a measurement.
{"formula": "TiGaAl2", "space_group": "P4/mmm", "property": "electric field gradients and quadrupole couplings", "method": {"name": "r²SCAN", "program": "dft", "known_error": "In our tests on 74 crystals, 83 quadrupole couplings of various elements lay typically 10% from the measured ones, and within 25% four times in five, though small ones can be far off."}, "notes": ["The gradients are for atoms at rest. Vzz is the tensor's principal value of largest size. A coupling is the size of eQVzz/h, for the isotope's tabulated quadrupole moment Q (Stone, IAEA, INDC(NDS)-0833, 2021)."], "caution": "Some of these results are doubtful; see the notes after them.", "values": {"sites": {"Ti": {"Vzz_1e21_V_per_m2": -1.24, "asymmetry": 0.0, "isotope": "49Ti", "quadrupole_coupling_size_MHz": 7.41, "highest_NQR_line_MHz": 1.59}, "Ga": {"Vzz_1e21_V_per_m2": 4.91, "asymmetry": 0.0, "isotope": "69Ga", "quadrupole_coupling_size_MHz": 20.3, "highest_NQR_line_MHz": 10.1}, "Al": {"Vzz_1e21_V_per_m2": 1.99, "asymmetry": 0.54, "Vzz_axis": "at right angles to c", "isotope": "27Al", "quadrupole_coupling_size_MHz": 7.05, "highest_NQR_line_MHz": 2.01}}}, "structure": {"cell": {"a": 3.955, "c": 3.91}, "sites": [["Ti", "1a", 0, 0, 0], ["Ga", "1c", 0.5, 0.5, 0], ["Al", "2e", 0, 0.5, 0.5]], "relaxed_in": "r²SCAN", "starting_structure": "a calculated one from the Alexandria database"}, "ground_state": {"method": "r²SCAN", "program": "dft", "energy_above_hull_meV_per_atom": 48, "magnetic_order": "none"}, "notes_on_the_results": {"notes": ["By Löwdin's projections, Al's p orbital along the axis of Vzz holds 0.63 electrons, and the two across it 0.77 each on average. These counts move charge from anions to cations, so they compare only between sites with like neighbours, and to about 0.03 electron. In our tests an imbalance of under 0.2 electron followed the gradient poorly.", "At Ti and Ga, a coarser mesh of k-points may change the gradient by up to a quarter, or by 0.04 × 10²¹ V/m² where it is small.", "The remaining notes are on the crystal's structure and ground state.", "The crystal lies 48 meV per atom above another structure of this formula, one from OQMD in space group I4/mmm."]}, "run_times": {"this_property": ["r²SCAN single point with electric field gradients (4 atoms, 15,680 k-points): 16 s on 16 vCPUs (Intel Xeon).", "r²SCAN single point with electric field gradients (4 atoms, 6,300 k-points): 32 s on 4 vCPUs (Intel Xeon).", "r²SCAN single point (4 atoms, 3,528 k-points): 25 s on 4 vCPUs (Intel Xeon).", "Together these used 8.1 vCPU-minutes."]}}